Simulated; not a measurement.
{"formula": "Y2InAl2", "space_group": "P4/mbm", "property": "plasma frequency and Fermi velocity", "method": {"name": "r²SCAN", "program": "The DFT code and BoltzTraP2 26.3.1", "known_error": "In our tests on 28 metals, its plasma frequencies missed the measured ones by 13% in the median and were mostly too high, most of all in the magnets Fe and FeSn, at 1.7 and 2.6 times the measured."}, "notes": ["BoltzTraP2 interpolated the bands from 225 irreducible k-points. The sums over the Fermi surface are at 300 K, without spin–orbit coupling. The plasma frequency is Drude's, unscreened. All electrons are taken to have one mean free path λ, which isn't calculated. Correlations that make electrons heavier are left out."], "caution": "The crystal's structure or ground state is in some doubt; see the notes after the results.", "structure": {"cell": {"a": 7.199, "c": 4.581}, "sites": [["Y", "4g", 0.1701, 0.6701, 0], ["In", "2b", 0, 0, 0.5], ["Al", "4h", 0.3723, 0.8723, 0.5]], "relaxed_in": "r²SCAN", "starting_structure": "a calculated one from the Alexandria database"}, "values": {"plasma_frequency_eV": 3.17, "rms_fermi_velocity_1e5_m_per_s": 4.1, "resistivity_times_mean_free_path_1e-16_ohm_m2": 21.4, "lowest_plasma_frequency_eV": 2.91, "highest_plasma_frequency_eV": 3.3, "resistivity_times_mean_free_path_along_best_axis_1e-16_ohm_m2": 20.6, "resistivity_times_mean_free_path_along_worst_axis_1e-16_ohm_m2": 23.3}, "ground_state": {"method": "r²SCAN", "program": "dft", "energy_above_hull_meV_per_atom": 40, "magnetic_order": "none"}, "notes_on_the_results": {"notes": ["The plasma frequency is 3.30 eV in the ab plane and 2.91 along c, with a root mean square of 3.17. On their own k-mesh, these sums have 0.55 states per eV and atom at the Fermi level.", "The resistivity times λ is 20.6 × 10⁻¹⁶ Ω m² in the ab plane and 23.3 along c, with a harmonic mean of 21.4.", "The remaining notes are on the crystal's structure and ground state.", "Another structure of this formula, one from Alexandria in space group Cmmm, lies 12 meV per atom below the crystal."]}, "run_times": {"this_property": ["r²SCAN single point with band energies (10 atoms, 180 k-points, bands at 42 k-points): 12 s on 4 vCPUs (AMD EPYC).", "r²SCAN single point with band energies, 4 runs (10 atoms, 180 k-points): from 8 s (bands at 225 k-points) to 12 s (bands at 320 k-points) on 16 vCPUs, summing to 38 s.", "BoltzTraP2, band interpolation and Boltzmann transport, 3 runs (10 atoms, 6 bands): from 3 s (42 irreducible k-points) to 4 s (100 irreducible k-points) on 4 vCPUs (Intel Xeon), summing to 10 s.", "Together these used 12 vCPU-minutes."]}}